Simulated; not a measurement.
{"formula": "CuGeSbO5", "space_group": "C2/c", "property": "refractive index and optical absorption", "method": {"name": "r²SCAN by independent particles, moved to HSE06's gap, without excitons, local fields, phonons or spin–orbit coupling", "program": "dft", "known_error": "In our tests on 54 crystals with direct gaps over 1.2 eV, it missed the refractive index measured below the gap by 3% on average, while Abbe numbers were about a quarter too high, and absorption near the edge was often only half the measured."}, "notes": ["The onsets share the error of HSE06's gap. In our tests on 80 compounds of Cu or Ag, HSE06 missed the measured gap by 0.35 eV on average, and was usually too narrow.", "Coordinates of k are in the reciprocal axes of the conventional cell.", "The remaining notes are on the crystal's structure and ground state.", "r²SCAN binds monovalent Cu in oxides too weakly against divalent Cu and the metal, by about 0.1 eV for each Cu atom in our test against measurement. So it makes Cu₂O unstable against CuO and Cu, though the real one is stable.", "r²SCAN puts Cu's and Ag's filled d levels too high, so such a compound's gap is typically 0.8 to 1.5 eV too narrow, and can close."], "caution": "Some of these results are doubtful; see the notes after them.", "structure": {"cell": {"a": 6.121, "b": 9.282, "c": 7.301, "beta": 113.44}, "sites": [["Cu", "4e", 0, 0.3143, 0.25], ["Ge", "4e", 0, 0.7017, 0.25], ["Sb", "4a", 0, 0, 0], ["O", "4e", 0, 0.0811, 0.25], ["O", "8f", 0.1543, 0.1835, 0.6435], ["O", "8f", 0.1876, 0.4085, 0.9419]], "relaxed_in": "r²SCAN", "starting_structure": "a calculated one from the Alexandria database"}, "values": {"refractive_index_at_long_wavelengths": 2.71, "electronic_permittivity": 7.51, "refractive_index_at_589_nm": 1.72, "refractive_index_at_589_nm_by_polarisation": {"along b": 1.48, "at 4° from c": 1.69, "nearly perpendicular to the bc plane": 2.0}, "birefringence_at_long_wavelengths": 0.923, "birefringence_at_589_nm": 0.52, "abbe_number": null, "onset_of_direct_absorption_at_1_per_μm_eV": 0.86, "onset_above_band_gap_eV": 0.15, "onset_of_direct_absorption_at_10_per_μm_eV": 1.02, "direct_absorption_at_589_nm_per_μm": 14, "efficiency_of_an_ideal_solar_cell_0.5_μm_thick_by_direct_absorption_percent": 20.9}, "ground_state": {"method": "r²SCAN", "program": "dft", "energy_above_hull_meV_per_atom": 86, "magnetic_order": "none"}, "notes_on_the_results": {"notes": ["Every transition is moved up by 0.67 eV, which makes the least direct gap 0.86 eV, as in HSE06. The band gap in HSE06 is 0.72 eV, and without phonons nothing is absorbed between the two.", "The transition across r²SCAN's least direct gap, at a point near k = (0, 0.24, 0), is weak: its Kane energy 2|p|²/m is 0.04 eV, as a mean over polarisations. No transition at that point up to 3.0 eV higher has a mean Kane energy of 1 eV.", "Some polarisation reaches 1 per μm at 0.86 eV, and at 1.04 eV all of them do, a spread of 0.18 eV. The first polarisation lies along b and the last nearly perpendicular to the bc plane, 90° apart.", "Up to 8 eV, the mean ε₂, smoothed by 0.1 eV, has peaks of 11 at 1.1 eV and 3.1 at 7.6 eV.", "Light of 589 nm lies above the direct gap, so the index there is the real part of a complex one, which we haven't tested and which can change fast with the wavelength. The mean index doesn't rise from 656 nm to 486, where it is 1.77 and 1.68, so it has no Abbe number.", "The mean indices, the absorption, its onsets and the efficiency are from n and k averaged over the three principal polarisations, whose permittivities are the eigenvalues of the complex tensor. The electronic permittivity is the mean of those eigenvalues in the static limit, and so needn't be the mean index squared. At 589 nm the three polarisations have indices of 1.48, 1.71 and 1.98, and coefficients 4πk/λ of 25, 9.8 and 7.1 per μm. The principal polarisations aren't all linear here, so their indices differ from those of linear ones, which give the birefringence. The onsets that are given for single polarisations are for linear ones, which needn't be these. Where the polarisations differ much, a real film or powder can be far from their mean, depending on its grains' size and orientation.", "Sunlight (AM1.5G) offers 59.8 mA/cm² above the band gap of 0.72 eV, of which a film 500 nm thick on a mirror, with no reflection at its front, absorbs 52.1 by direct transitions. With only the radiative loss of a perfect absorber with that gap, a film's efficiency would be 20.9%. That is as uncertain as the absorption near the edge.", "The shift exceeds the gap that it corrects, so the strength of the absorption near the edge is uncertain. If p, d or f levels of Sb form a band edge, spin–orbit coupling mixes them, which can brighten a weak or forbidden transition, though not one that parity forbids, and can shrink the spread between polarisations."]}, "run_times": {"this_property": ["HSE06 single point with band energies, 2 runs (16 atoms, 100 k-points): 36 s (bands at 6 k-points) and 36 s (bands at 5 k-points) on 16 vCPUs (AMD EPYC).", "HSE06 single point (16 atoms, 100 k-points): 28 s on 16 vCPUs (AMD EPYC).", "r²SCAN single point with independent-particle optics (16 atoms, 384 k-points, 122 bands, k·p interpolation between the k-points): 37 s on 16 vCPUs (AMD EPYC).", "r²SCAN single point with independent-particle optics (16 atoms, 384 k-points, 1 k-point for the optics, 19 empty bands): 19 s on 16 vCPUs (AMD EPYC).", "Together these used 42 vCPU-minutes."]}}